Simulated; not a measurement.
{"property": "core-level binding energies and their shifts (XPS)", "surface": "bare W(110)", "species": "RuO4 (ruthenium tetroxide), adsorbed whole. 4 of its O are each bonded to 1 W of the surface.", "structure_from": "r²SCAN+rVV10 in our DFT code relaxed it, after a search with a learned potential. It's the lowest structure found in which the adsorbate stays whole, but the search also met a lower product of a reaction. In that functional it lies at -9.62 eV from the clean slab and the free adsorbate.", "series": ["Core levels after adsorption of compounds of Ru on bare W(110), changing the ligands", "Core levels after adsorption of RuO4 on the close-packed faces of bare metals, changing the metal", "Core levels after adsorption of RuO4 on the metals, nitrides and oxides that meet in selective deposition, changing the surface"], "slab": "The slab was cut from the bulk crystal, with 4 atomic layers. The lowest 2 are held at the bulk's places. Here its cell has 64 W, Ru and 4 O in all, on 1.13 nm², which makes 0.88 of the added species per nm².", "definition": "A binding energy is the energy that takes one electron out of that atom's core shell, with the other electrons relaxed and the nuclei held, as in the main line of an X-ray photoelectron spectrum (XPS). It counts from the Fermi level. For a shift from a gas, the clean face's work function is added. A shift is this line less the other, so that a positive one is a higher binding energy. Its initial-state part is the change in the depth of the shell's Kohn–Sham level without a hole, and its final-state part is the rest, which is negative where the hole is better screened. Satellites, multiplets and vibrations are left out.", "method": "Plane-wave PAW DFT in VASP 6.6.1, in r²SCAN, RPBE and PBEsol, all on that one structure, with a cutoff of 450 eV, real-space projectors, Gaussian smearing of 0.15 eV, a Γ-centred 3×3 mesh, and the Coulomb kernel cut off across the vacuum. The PAW files are W_sv_GW, Ru and O. Each energy is the difference of two self-consistent total energies, with and without the hole (ΔSCF). The hole is spherical and has no spin, and the rest of the core is frozen. The runs are spin-polarised, with a free moment. The electron goes to the Fermi level. Our own classical correction, for a charge and its mirror image with the calculated dipole, takes out the repulsion of the hole's periodic images. Where a run lost the species' moment, it was started again with a moment held at first and then freed, and the lower state is used, unless that start failed or strongly magnetised the slab. Charges are Bader's, from critic2, and count the hole's own. They're only a rough guide to a shift, since a hole makes its atom's basin swell, and the border between two atoms of one element moves easily. So a species' gain of Bader electrons overstates what the hole draws from the slab, most of all where its atom is bonded to the surface. A bond here is a distance within about 0.4 Å of the sum of two covalent radii.", "scale": "The calculation gives only differences, so each functional is made to match one measured line of each element, which no shift depends on: Ru 3d5/2 at 280 eV from the Fermi level in ruthenium (as given by the X-Ray Data Booklet); O 1s at 539.9 eV in H2O gas (as given by Ozaki et al., 2016); W 4f7/2 at 31.4 eV from the Fermi level in tungsten (as given by the X-Ray Data Booklet).", "known_errors": "Our lab check was on faces of metals, clean and with atoms or small molecules. r²SCAN missed 19 measured shifts of the substrate's own top atoms by 0.07 eV on average, or 20% of their mean size (RPBE by 0.06 eV and PBEsol by 0.06 eV), and by 0.1 at most, and had the right sign in 15 of the 15 of 0.2 eV or more. It missed 34 binding energies by 0.20 eV on average, or 0.05% (RPBE by 0.26 eV and PBEsol by 0.27 eV), and by 0.7 at most. In a change of those from one species or surface to another it missed by 0.29 eV, or 23% of the changes' mean size. That met our own marks. It had no case like this one, with such a species on this sort of substrate, so these values' errors may be larger. A transition metal's own line in a compound is less sure: r²SCAN missed 6 measured shifts of Ti, Cr, Fe and Co between gases by 0.45 eV on average, or 18% (HSE06 by 0.30 eV). The scale of Ru is set in a metallic crystal, and carries over to other materials less well. On such scales r²SCAN's binding energies of gases were off from measurements by -0.1 to +0.1 eV for Sn, -1.2 to -0.3 eV for Ti, -1.1 to -0.3 eV for Cr, +0.3 to +0.4 eV for Fe and +0.2 to +0.9 eV for Co (at most 0.3%), and no other element was tested. A distance between such a line and another element's has that error too, and shifts between like compounds should be surer. On the molecules by which we chose the PAW files, r²SCAN's shifts differed on average from those of all-electron PySCF, whose whole core relaxes, by 0.34 eV for Ru (5%; 3 molecules; 0.07 eV in the final-state part alone), 0.03 eV for O (2%; 8 molecules; 0.05 eV in the final-state part alone) and 0.07 eV for W (1%; 4 molecules; 0.03 eV in the final-state part alone). In tests on Al, Cu or Ru, a line moved by 0.02 eV on average and 0.07 at most with the holes twice as far apart, at the same coverage (6 holes, in PBEsol); by 0.01 eV on average and 0.02 at most with a finer k-mesh (6 holes, in PBEsol); by 0.04 eV on average and 0.14 at most with a cutoff of 600 eV and exact projectors (6 holes, in r²SCAN). At the top of a tall species the holes' distance moved one by 0.11 eV. No thicker slab of a metal was tested. No shift of a surface species from a free molecule was checked against measurements, and such a one also has the error of the face's vacuum level. The lines are for this coverage, and include the field of the species in the other cells. In three PBEsol tests outside metals, a quarter of the coverage moved a line by 0.14 to 0.37 eV, or 14 to 27% of the species' change to the vacuum level. A line also depends on its structure: bonds 0.02 Å shorter moved one molecule's Hf 4f by 0.22 eV.", "doubts_on_the_structure": ["It counts as whole, but has 2 Ru–O bonds stretched by over 18%, and so has gone part of the way to a reaction."], "substrate": {"about": "Its own lines are of a hole in a supercell of 64 atoms of the bulk crystal, at the slab's calculated lattice. The scales' crystals have lattices of their own, so even a pure metal's line can differ a little from the one that sets its scale.", "binding_energy_eV": {"W 4f7/2": {"r²SCAN": 31.39, "RPBE": 31.39, "PBEsol": 31.39}}, "clean_face's_work_function_eV": {"r²SCAN": 4.92, "RPBE": 4.68, "PBEsol": 4.92}, "work_function_with_the_species_in_r²SCAN_eV": 5.32}, "lines": [{"line": "Ru 3d5/2", "atom": "Ru1", "which_is": "Ru in RuO4, bonded to 4 O", "atoms_like_it_with_itself": 1, "bond_lengths_ang": {"O": [1.98, 1.98, 2.01, 2.01]}, "height_over_the_clean_face's_outermost_heavy_atom_ang": 2.0, "doubt": "The atom has a moment, so its measured line is split by the hole's spin, and this is only about the mean of those parts.", "binding_energy_eV": {"r²SCAN": 279.99, "RPBE": 279.93, "PBEsol": 279.92}, "shifts": [{"from": "free RuO4's Ru bonded to 4 O", "eV": {"r²SCAN": -10.75, "RPBE": -10.27, "PBEsol": -10.0}, "initial-state_part_in_r²SCAN_eV": -6.06, "final-state_part_in_r²SCAN_eV": -4.69}], "in_r²SCAN": {"bader_charge_without_and_with_the_hole_e": [0.88, 0.53], "species'_gain_of_bader_electrons_with_the_hole": 1.11, "moment_without_and_with_the_hole_muB": [0.78, 0.0], "correction_for_the_hole's_images_already_included_eV": 0.0}}, {"line": "O 1s", "atom": "O2", "which_is": "O in RuO4, bonded to Ru, and to W of the surface", "atoms_like_it_with_itself": 4, "bond_lengths_ang": {"Ru": [1.98], "surface W": [1.86]}, "height_over_the_clean_face's_outermost_heavy_atom_ang": 2.0, "binding_energy_eV": {"r²SCAN": 529.31, "RPBE": 529.39, "PBEsol": 529.59}, "shifts": [{"from": "free RuO4's O bonded to Ru", "eV": {"r²SCAN": -5.09, "RPBE": -5.08, "PBEsol": -4.91}, "initial-state_part_in_r²SCAN_eV": -1.96, "final-state_part_in_r²SCAN_eV": -3.13}], "in_r²SCAN": {"bader_charge_without_and_with_the_hole_e": [-0.92, -0.66], "species'_gain_of_bader_electrons_with_the_hole": 0.81, "range_of_the_like_atoms'_initial-state_shifts_from_this_one_eV": [0.0, 0.19], "correction_for_the_hole's_images_already_included_eV": 0.0}}, {"line": "W 4f7/2", "atom": "W3", "which_is": "surface W bonded to 10 W, and to O of the species", "atoms_like_it_with_itself": 4, "bond_lengths_ang": {"W": "2.68 to 3.57", "species O": [1.86]}, "height_over_the_clean_face's_outermost_heavy_atom_ang": 0.2, "binding_energy_eV": {"r²SCAN": 31.48, "RPBE": 31.46, "PBEsol": 31.46}, "shifts": [{"from": "the substrate's own line", "eV": {"r²SCAN": 0.09, "RPBE": 0.07, "PBEsol": 0.06}, "initial-state_part_in_r²SCAN_eV": 0.11, "final-state_part_in_r²SCAN_eV": -0.02}], "in_r²SCAN": {"bader_charge_without_and_with_the_hole_e": [0.63, 0.06], "range_of_the_like_atoms'_initial-state_shifts_from_this_one_eV": [0.0, 0.3], "correction_for_the_hole's_images_already_included_eV": 0.0}}], "agreement_of_the_functionals": {"shifts_whose_sign_they_agree_on": 2, "shifts_whose_sign_they_disagree_on": 0, "other_shifts_within_0.1_eV_of_zero_in_one_or_more": 1, "their_mean_span": "0.31 eV, or 6% of the shifts' mean size"}, "clean_face's_top_atoms'_binding_energies_in_r²SCAN_eV": ["W bonded to 10 W, 0.0 Å deep: 31.16", "W bonded to 14 W, 2.2 Å deep: 31.40"], "structure": {"about": "In Å, with z along the outward normal. The atoms with lines are numbered, and the rest of the species and the slab's nearest atoms follow.", "cell_ang": [[10.951, 0.0, 0.0], [-3.65, 10.325, 0.0], [0.0, 0.0, 19.0]], "atoms": ["Ru1 0.00 0.00 0.00", "O2 -1.14 -1.62 0.01", "W3 -1.03 -1.46 -1.85", "O -1.64 1.16 0.09", "O 1.64 -1.16 0.09", "O 1.14 1.62 0.01", "W -1.82 1.28 -1.73", "W 1.81 -1.28 -1.73", "W 1.03 1.46 -1.85", "W 0.00 -3.92 -2.06", "W -3.70 -1.30 -2.06", "W -1.85 -2.61 -4.23", "W 0.00 0.00 -4.14", "W -2.76 -3.90 -2.09", "W -2.72 -0.03 -4.19", "W 0.88 -2.57 -4.19", "W 0.00 3.92 -2.06", "W 3.70 1.31 -2.06", "W 2.76 3.91 -2.09"]}, "run_times": ["the ground state of a slab in VASP, in PBEsol and then RPBE and then r²SCAN (69 atoms): 7,389 s on 16 vCPUs (AMD EPYC).", "the ground state of a slab in VASP, in r²SCAN and then RPBE and then PBEsol (69 atoms): 10,751 s on 16 vCPUs (AMD EPYC).", "a core hole of a slab in VASP, in PBEsol and then RPBE and then r²SCAN, 3 runs (69 atoms): 8,696 to 19,856 s each on 16 vCPUs (AMD EPYC).", "a core hole of a slab in VASP, in r²SCAN and then RPBE and then PBEsol, 3 runs (69 atoms): 9,811 to 14,105 s each on 16 vCPUs (AMD EPYC)."]}